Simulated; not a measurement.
{"formula": "Pb3V2O8", "space_group": "P2_1/c", "property": "dielectric response", "method": {"name": "r²SCAN perturbation theory, at 0 K", "program": "dft", "known_error": "In our tests of r²SCAN on salts of Pb or Bi, without spin–orbit coupling, the static permittivity was typically 17% from the measured one and up to 68% (12 crystals), and no electronic permittivity under 10 was compared with a measurement."}, "notes": ["The indices and the reflectance, at normal incidence, hold well below the gap and above the vibrations, and the polarisability is by Clausius and Mossotti's relation. A single permittivity is a mean over directions, and the single index and the reflectance follow from the mean electronic permittivity. The principal indices are listed lowest first, and the birefringence is their spread.", "Tensors have x along a and y in the plane of a and b, and a Born tensor is that of the atom at its site's listed position, with a row for each direction of the field. An element's sites are numbered in the structure's order.", "The listed frequencies are harmonic, at Γ and transverse, with each degenerate set given once. Stability away from Γ wasn't calculated.", "The remaining notes are on the crystal's structure and ground state.", "In our tests on thirteen oxides of pentavalent V, the gap in r²SCAN was from 13% narrower than the measured one to 30% wider, and more often wider.", "With spin–orbit coupling a gap in r²SCAN is usually too narrow, so it needn't be nearer the real one than the gap without."], "values": {"static_permittivity": 46.6, "electronic_permittivity": 4.99, "ionic_permittivity": 41.6, "refractive_index": 2.23, "principal_refractive_indices": [2.197, 2.202, 2.3], "birefringence": 0.104, "reflectance_below_the_gap": 0.146, "electronic_polarisability_Å3_per_formula_unit": 27.5, "static_permittivity_tensor": [[83.7, 0, -1.9], [0, 20.1, 0], [-1.9, 0, 36.0]], "electronic_permittivity_tensor": [[4.85, 0, 0.05], [0, 4.83, 0], [0.05, 0, 5.29]], "born_charges_e": [{"site": "Pb1", "mean": 3.57, "tensor": [[3.32, -0.03, -0.03], [-0.1, 3.8, 0.04], [-0.64, -0.01, 3.6]]}, {"site": "Pb2", "mean": 3.6, "tensor": [[4.2, -0.38, 0.35], [0.14, 2.93, 0.59], [0.59, 0.52, 3.66]]}, {"site": "V", "mean": 3.84, "tensor": [[3.37, -0.11, -0.13], [-0.57, 3.85, 0.24], [0.05, -0.1, 4.3]]}, {"site": "O1", "mean": -2.14, "tensor": [[-3.22, -0.32, -1.25], [-0.66, -0.73, -0.3], [-1.49, -0.17, -2.46]]}, {"site": "O2", "mean": -2.38, "tensor": [[-1.18, 0.54, 0.29], [0.69, -2.92, -1.1], [0.3, -1.13, -3.05]]}, {"site": "O3", "mean": -2.28, "tensor": [[-1.52, 0.04, -0.42], [0.13, -3.22, -1.27], [-0.46, -1.62, -2.11]]}, {"site": "O4", "mean": -2.42, "tensor": [[-3.31, -0.49, 1.18], [-0.57, -1.82, 0.34], [1.33, 0.39, -2.13]]}], "infrared_active_frequencies_cm-1": [25, 26, 39, 46, 51, 56, 57, 72, 76, 83, 98, 100, 113, 115, 121, 154, 154, 156, 171, 215, 220, 298, 305, 310, 328, 341, 348, 350, 364, 376, 380, 718, 741, 759, 763, 785, 840, 858, 863], "permittivity_that_each_adds": [17.2, 0.0, 0.1, 2.11, 0.0, 0.01, 4.95, 0.12, 2.35, 0.83, 3.78, 2.3, 1.41, 1.24, 1.54, 0.41, 1.03, 0.31, 0.07, 0.22, 0.01, 0.01, 0.02, 0.02, 0.01, 0.01, 0.05, 0.01, 0.0, 0.03, 0.05, 0.5, 0.41, 0.01, 0.08, 0.37, 0.04, 0.01, 0.07], "other_optical_frequencies_cm-1": [47, 48, 55, 73, 74, 85, 87, 95, 115, 128, 137, 140, 156, 158, 200, 201, 212, 226, 306, 318, 326, 337, 343, 366, 368, 382, 408, 421, 727, 747, 765, 771, 806, 835, 855, 865], "highest_polar_longitudinal_frequency_cm-1": 916}, "measured": ["Measured: static permittivity 30 (ceramic, 298 K, approximate value)."], "structure": {"cell": {"a": 7.459, "b": 6.332, "c": 9.411, "beta": 114.83}, "sites": [["Pb", "2a", 0, 0, 0], ["Pb", "4e", 0.3849, 0.0989, 0.7889], ["V", "4e", 0.2038, 0.5195, 0.9027], ["O", "4e", 0.036, 0.044, 0.7245], ["O", "4e", 0.2464, 0.1993, 0.524], ["O", "4e", 0.2772, 0.7381, 0.0176], ["O", "4e", 0.3309, 0.0259, 0.2878]], "relaxed_in": "r²SCAN", "starting_structure": "a calculated one from the Materials Project"}, "ground_state": {"method": "r²SCAN", "program": "dft", "energy_above_hull_meV_per_atom": 0, "magnetic_order": "none"}, "notes_on_the_results": {"notes": ["Of the 41.6 that the ions add to the mean permittivity, 17.2 comes from the vibration at 25 cm⁻¹ (kinetic energy 79% Pb and 15% O), 4.95 from that at 57 cm⁻¹ (77% Pb and 14% O) and 3.78 from that at 98 cm⁻¹ (46% Pb, 32% O and 22% V). The polar vibrations' mean frequency, weighted by what each adds and taken over inverse squares, is 36 cm⁻¹.", "The lowest optical vibration's kinetic energy is 79% Pb and 15% O, and the highest one's 85% O and 15% V.", "The structure's symmetry forbids piezoelectricity."]}, "run_times": {"this_property": ["r²SCAN DFPT Γ-point phonons, permittivity and Born charges with their ground state (26 atoms, 24 k-points, further k-points of its own for the field's response): 3.3 min on 4 vCPUs (AMD EPYC 9R45).", "r²SCAN DFPT Γ-point phonons with their ground state (26 atoms, 100 k-points): 5.8 min on 16 vCPUs (Intel Xeon).", "Together these used 1.8 vCPU-hours."]}}